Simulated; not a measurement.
{"formula": "TiTa3Mn4", "space_group": "P4/mmm", "property": "orbital make-up of the electronic states", "method": {"name": "r²SCAN, with Löwdin's projections of the states", "program": "our DFT code", "known_error": "In our tests on 61 crystals, our DFT code and VASP agreed within 0.05 eV on a centre and 1 point on a share nine times in ten, but another choice of orbitals often changes a share by 10 to 60% of itself, and typically moves a centre by 0.1 eV, or by 0.3 for an early metal's d and 0.7 for a metal's p."}, "notes": ["Our DFT code projects the states on free atoms' orbitals, made orthogonal by Löwdin's method, and our own script averages over energy, so counts and shares are approximate.", "A shell's centre is the mean energy of the middle 80% of its filled states, over all its element's atoms, and its marks are the means around their 10% and 90% points. Its count includes its share of the bonds, so a formally empty shell has one too.", "Energies are from the Fermi level, and states are counted down to −12 eV, or −17 for Ti 3d and Ta 5d. A shell may have gaps between its marks, so its centre is a mean and needn't be a level. Weight in a distant band can pull a mark far out, and the centre too.", "Densities of states are of both spins, and are converged to about 5%, except beside narrow peaks and in dips. Those at the Fermi level are averaged over about 0.1 eV, so beside a steep edge they take in its tail.", "The rest of the states lies in shells that aren't named, such as most elements' outer s, or in no orbital, as between the atoms. Most metals' empty p shells aren't projected on, so their neighbours' counts and shares take in part of that weight.", "These states are calculated without spin–orbit coupling, which would split Ta 5d."], "caution": "The crystal's structure or ground state is in some doubt; see the notes after the results.", "structure": {"cell": {"a": 3.03, "c": 12.092}, "sites": [["Ti", "1a", 0, 0, 0], ["Ta", "1b", 0, 0, 0.5], ["Ta", "2g", 0, 0, 0.2464], ["Mn", "2h", 0.5, 0.5, 0.1241], ["Mn", "2h", 0.5, 0.5, 0.3747]], "relaxed_in": "r²SCAN", "starting_structure": "a calculated one from the Alexandria database"}, "values": {"filled_shells": {"Ti 3d": {"electrons_per_atom": 2.9, "centre_eV": -1.62, "lower_mark_eV": -3.3, "upper_mark_eV": -0.6}, "Ta 5d": {"electrons_per_atom": 4.0, "centre_eV": -2.63, "lower_mark_eV": -4.4, "upper_mark_eV": -1.0}, "Mn 3d": {"electrons_per_atom": 6.0, "centre_eV": -1.59, "lower_mark_eV": -3.4, "upper_mark_eV": -0.5}}, "states_at_the_fermi_level_per_eV_per_atom": 0.54, "mean_states_per_eV_per_atom_in_ranges_from_the_fermi_level": {"−1.5 to 0 eV": 1.51, "−0.3 to 0 eV": 0.59, "0 to 0.3 eV": 0.36, "0 to 1.5 eV": 0.58}, "shares_at_the_fermi_level_percent": {"Mn 3d": 69, "Ta 5d": 11, "Ti 3d": 4, "the rest": 16}, "states_at_the_fermi_level_per_eV_per_atom_of_its_element": {"Ti 3d": 0.19, "Ta 5d": 0.16, "Mn 3d": 0.74}}, "ground_state": {"method": "r²SCAN", "program": "our DFT code", "energy_above_hull_meV_per_atom": 13, "magnetic_order": "ferrimagnetic", "kind_of_order_is_decided_in_this_method": false}, "notes_on_the_results": {"notes": ["Within 1.5 eV of the Fermi level the density of states, per eV and atom and averaged over about 0.1 eV, is highest (2.24) at −1.00 eV. It stays above half of that from −2.38 to −0.43 eV, which reaches beyond those 1.5 eV. Within 1.5 eV of the Fermi level it is lowest (0.18) at +0.30 eV.", "The remaining notes are on the crystal's structure and ground state.", "The magnetic order is undecided, since the lowest states are too close to rank with confidence. DFT often gives a metal weak moments that the real one lacks, so this one's may not be real."]}, "run_times": {"this_property": ["Our DFT code, r²SCAN single point with density of states (8 atoms, 432 k-points, 2,904-point k-mesh for the density of states, spin-polarised): 36 s on 16 vCPUs (AMD EPYC)."]}}